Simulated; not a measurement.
{"material": "amorphous SiO₂/largely crystalline HfO₂ with an oxide layer of 75% La and 25% Tl", "family": "dipole layers between amorphous silica and largely crystalline hafnia", "design": {"dopant": "Tl", "codopant": "La", "share": 75}, "added_cations_1e14_per_cm2": {"La": 5.44, "Tl": 1.81}, "method": "Learned potentials made this structure. NEP89 quenched the two films, and PET-MAD relaxed them, and then, with every mass set to 25 u, melted the middle of the stack at 5000 K, held it at 3200 K for 4.5 ps, cooled it to 1400 K in 9 ps and then to 100 K, and relaxed it. r²SCAN at 500 eV (PAW, Γ point, dipole correction) then relaxed it for up to 12 steps, towards 0.12 eV/Å. Atoms tagged 0 stayed where the potentials put them, and those tagged 2 moved as one body. The undoped stacks' and crystalline oxides' values were calculated beforehand in the DFT code, with the same PAW files. A threshold shift is the vacuum step of a blank, which is the same stack with a layer of HfO₂, less this stack's.", "check_against_measurements": "This method missed its check: for six elements, differences between mean shifts were 0.32 V off, where 0.25 was allowed and predicting no change gives 0.44. That supports a large change's direction, and not its size. The other quantities are unchecked. No measured shift was compared for Tl.", "limits": "There is no silicon channel, gate metal or fixed charge, and the layer was put at the interface by hand. The potentials have no explicit long-range electrostatics. PET-MAD's energies favour large dipoles more than r²SCAN's do, so it probably exaggerates differences between layers. The slab's free faces can set its gap. The melt's height is fixed by an assumed volume for each oxide, which the added thickness mostly repeats.", "note": "This is one small glass. Its step scatters from glass to glass by 0.6 to 1.2 V, depending on the layer, so only the mean of many is a prediction. A state's shares are as the DFT code divides it among the atoms, and another division would give other shares.", "zero_of_the_shifts": "The blank only adds HfO₂ to HfO₂, which should shift nothing, yet its vacuum step lies 0.26 ± 0.05 V from that of the stack with no layer, for an unknown cause. So the zero of these shifts is unsure by about that much, and those from the blank were mostly more negative than the measured ones.", "threshold_shift_of_all_cells_V": {"mean": -0.825, "standard_error": 0.069, "cells": 127, "mean_from_the_stack_with_no_layer": -0.556}, "r2SCAN": {"vacuum_step_hafnia_less_silica_eV": -0.477, "slab_gap_eV": 3.797, "highest_filled_state_shares": {"O": 0.66, "Si": 0.0, "Hf": 0.03, "La": 0.02, "Tl": 0.29}, "lowest_empty_state_shares": {"O": 0.47, "Si": 0.02, "Hf": 0.03, "La": 0.3, "Tl": 0.17}, "threshold_shift_V": -0.946, "largest_force_left_eV_per_angstrom": 0.065, "dopants": {"La": {"effective_coordination_number": 4.74, "oxygen_bond_angstrom": 2.369, "share_of_its_oxygens_on_Si": 0.46, "share_of_its_oxygens_on_Hf": 0.5}, "Tl": {"effective_coordination_number": 3.59, "oxygen_bond_angstrom": 2.643, "share_of_its_oxygens_on_Si": 0.29, "share_of_its_oxygens_on_Hf": 0.71}}, "Si_O_Si_bridges": 44, "oxygens_on_one_Si": 8, "O_O_bonds": 0}, "structure_from_the_learned_potentials": {"cell_angstrom": [10.5, 10.5, 30.0], "elements": "O O Si O O O O O O Si Si O Si Si Si O O O Si O O O Si O O O Si Si O O Si O O O Si O Si O O Si O O O O O Si O Si O Si Si O O Si Si Si O O O O O Si O O O O Si Si O O O O Hf Hf O Hf O O Hf O Hf O O Hf Hf O Hf O Hf O O O O O O Hf O O O O O Hf O Hf O O Hf Hf O O Hf O O O O O O O O O Hf O O O O Hf O O Hf Hf Hf O O Hf O Hf Hf O O O O O Hf O O O O La Tl La Tl O O O La La O O O La O La", "tags": "100001000111110101000100000111101001000111011101100111001001000100101010111212121111222121222211111122111121212122212122121122121111222222221122111111111111111111", "positions_angstrom": [[5.361, 3.956, 10.414], [2.27, 1.735, 8.655], [4.449, 5.534, 6.457], [8.019, 7.15, 5.464], [8.524, 3.012, 6.689], [9.782, 6.61, 10.302], [5.318, 6.712, 5.716], [0.569, 9.319, 8.904], [6.514, 10.289, 7.955], [3.053, 0.84, 9.789], [2.938, 7.115, 12.001], [5.838, 8.524, 9.992], [0.634, 1.269, 11.796], [0.09, 4.155, 12.141], [6.81, 8.898, 8.772], [10.199, 5.306, 13.17], [5.598, 1.404, 6.092], [8.32, 9.082, 9.413], [6.651, 0.181, 6.356], [6.735, 7.722, 7.662], [9.37, 0.597, 8.108], [0.702, 2.713, 12.591], [8.494, 4.187, 7.802], [1.124, 5.967, 8.58], [9.398, 8.479, 7.155], [2.342, 7.92, 7.433], [1.857, 1.486, 7.067], [8.943, 2.745, 10.202], [4.556, 1.346, 10.267], [2.264, 7.181, 13.497], [6.215, 3.213, 13.726], [7.057, 4.287, 8.502], [4.656, 8.302, 18.714], [2.818, 5.676, 6.363], [5.484, 4.293, 8.846], [3.918, 5.804, 12.114], [4.62, 2.615, 6.589], [8.17, 0.663, 5.92], [8.886, 5.684, 7.385], [5.469, 8.63, 11.576], [10.43, 9.157, 16.155], [6.071, 7.207, 12.255], [1.88, 10.378, 6.835], [3.864, 8.432, 11.781], [9.088, 3.837, 11.412], [0.768, 6.089, 10.136], [4.791, 5.529, 8.052], [3.12, 6.984, 14.973], [5.672, 2.349, 12.418], [1.972, 9.331, 8.068], [1.638, 6.504, 7.113], [0.139, 0.136, 12.823], [9.906, 1.507, 10.676], [5.214, 6.057, 13.068], [9.27, 1.555, 6.785], [6.573, 7.714, 6.042], [1.833, 7.118, 10.858], [0.367, 1.914, 6.508], [4.869, 4.063, 5.857], [7.345, 2.176, 10.314], [4.868, 2.918, 8.191], [9.285, 6.987, 6.503], [3.149, 9.836, 9.06], [6.281, 4.839, 13.204], [9.59, 3.572, 8.83], [6.321, 9.27, 5.57], [5.722, 2.382, 10.808], [9.541, 9.507, 8.411], [2.05, 0.883, 11.081], [3.066, 2.214, 6.27], [1.038, 4.67, 10.915], [0.346, 6.641, 6.112], [10.246, 7.051, 19.179], [8.446, 4.41, 20.341], [1.534, 0.484, 18.989], [3.198, 0.804, 22.998], [10.196, 3.319, 20.658], [8.448, 9.896, 22.52], [4.931, 9.606, 20.376], [6.697, 7.491, 24.533], [10.25, 1.84, 19.191], [7.095, 1.087, 17.159], [8.726, 8.495, 18.387], [6.726, 1.724, 19.085], [10.198, 6.052, 23.01], [3.194, 4.678, 24.483], [8.451, 3.387, 24.106], [4.999, 3.022, 18.689], [4.949, 8.639, 24.104], [6.732, 8.533, 20.361], [1.449, 7.168, 22.717], [4.947, 1.923, 22.713], [4.948, 7.17, 22.715], [3.196, 9.928, 24.466], [10.215, 5.843, 20.86], [8.442, 9.601, 20.442], [10.267, 0.548, 20.869], [10.198, 1.178, 17.146], [8.138, 10.126, 15.108], [1.416, 5.814, 18.894], [10.196, 7.49, 24.532], [3.198, 6.051, 23.01], [3.254, 3.292, 20.606], [1.449, 4.398, 20.395], [6.701, 3.27, 20.542], [1.464, 3.019, 18.859], [6.697, 6.054, 23.007], [4.983, 4.405, 20.347], [10.202, 2.238, 24.526], [3.204, 5.811, 20.868], [8.448, 8.642, 24.104], [2.681, 5.699, 15.8], [8.453, 4.646, 22.527], [1.452, 1.922, 22.708], [1.444, 9.894, 22.519], [10.18, 8.477, 20.618], [6.7, 9.934, 24.476], [3.204, 0.507, 20.877], [4.954, 9.895, 22.52], [10.203, 4.68, 24.484], [3.244, 1.793, 19.192], [3.198, 2.234, 24.533], [6.646, 5.774, 20.71], [3.129, 1.738, 17.097], [4.944, 4.644, 22.527], [4.948, 3.387, 24.108], [8.829, 8.271, 12.926], [6.699, 4.681, 24.478], [3.125, 7.064, 19.25], [8.806, 10.251, 16.98], [1.456, 9.628, 20.47], [3.156, 8.472, 20.735], [8.447, 7.171, 22.715], [10.2, 0.803, 23.0], [6.698, 2.241, 24.529], [1.448, 8.638, 24.104], [6.698, 0.805, 23.001], [3.201, 7.488, 24.536], [10.198, 9.932, 24.475], [8.45, 1.922, 22.713], [8.502, 2.98, 18.808], [6.716, 0.524, 20.839], [1.451, 3.387, 24.106], [1.448, 4.643, 22.524], [4.579, 5.603, 18.647], [8.549, 0.471, 19.034], [6.1, 9.885, 12.269], [6.654, 7.037, 18.638], [8.96, 3.328, 16.086], [8.374, 6.331, 11.972], [5.33, 0.46, 15.765], [8.683, 5.769, 18.793], [4.929, 0.509, 18.956], [5.19, 3.221, 14.961], [3.845, 3.914, 16.699], [1.876, 10.144, 16.851], [4.703, 6.674, 14.478], [1.486, 8.336, 18.728], [7.644, 2.558, 14.009], [0.163, 8.535, 14.011], [2.855, 8.403, 15.648], [8.04, 0.279, 13.044]]}, "structure_after_r2SCAN": {"cell_angstrom": [10.5, 10.5, 30.0], "elements": "O O Si O O O O O O Si Si O Si Si Si O O O Si O O O Si O O O Si Si O O Si O O O Si O Si O O Si O O O O O Si O Si O Si Si O O Si Si Si O O O O O Si O O O O Si Si O O O O Hf Hf O Hf O O Hf O Hf O O Hf Hf O Hf O Hf O O O O O O Hf O O O O O Hf O Hf O O Hf Hf O O Hf O O O O O O O O O Hf O O O O Hf O O Hf Hf Hf O O Hf O Hf Hf O O O O O Hf O O O O La Tl La Tl O O O La La O O O La O La", "tags": "100001000111110101000100000111101001000111011101100111001001000100101010111212121111222121222211111122111121212122212122121122121111222222221122111111111111111111", "positions_angstrom": [[5.347, 3.964, 10.406], [2.27, 1.735, 8.655], [4.449, 5.534, 6.457], [8.019, 7.15, 5.464], [8.524, 3.012, 6.689], [9.895, 6.695, 10.383], [5.318, 6.712, 5.716], [0.569, 9.319, 8.904], [6.514, 10.289, 7.955], [3.092, 0.847, 9.778], [3.043, 7.209, 11.987], [5.798, 8.574, 9.953], [0.699, 1.328, 11.767], [0.2, 4.197, 12.13], [6.81, 8.898, 8.772], [10.354, 5.317, 13.2], [5.598, 1.404, 6.092], [8.32, 9.077, 9.406], [6.651, 0.181, 6.356], [6.735, 7.722, 7.662], [9.37, 0.597, 8.108], [0.81, 2.755, 12.568], [8.494, 4.187, 7.802], [1.124, 5.967, 8.58], [9.398, 8.479, 7.155], [2.342, 7.92, 7.433], [1.857, 1.486, 7.067], [8.971, 2.798, 10.24], [4.596, 1.349, 10.264], [2.399, 7.278, 13.498], [6.357, 3.312, 13.655], [7.057, 4.287, 8.502], [5.458, 8.717, 18.683], [2.818, 5.676, 6.363], [5.484, 4.293, 8.846], [4.027, 5.895, 12.037], [4.62, 2.615, 6.589], [8.17, 0.663, 5.92], [8.886, 5.684, 7.385], [5.564, 8.712, 11.557], [11.107, 9.458, 16.307], [6.208, 7.282, 12.163], [1.88, 10.378, 6.835], [3.968, 8.539, 11.825], [9.19, 3.909, 11.412], [0.864, 6.148, 10.157], [4.791, 5.529, 8.052], [3.373, 7.199, 14.912], [5.639, 2.437, 12.443], [1.972, 9.331, 8.068], [1.638, 6.504, 7.113], [0.222, 0.197, 12.795], [9.943, 1.556, 10.685], [5.356, 6.113, 12.946], [9.27, 1.555, 6.785], [6.573, 7.714, 6.042], [1.967, 7.18, 10.815], [0.367, 1.914, 6.508], [4.869, 4.063, 5.857], [7.375, 2.245, 10.366], [4.868, 2.918, 8.191], [9.285, 6.987, 6.503], [3.149, 9.836, 9.06], [6.444, 4.908, 13.045], [9.59, 3.572, 8.83], [6.321, 9.27, 5.57], [5.737, 2.408, 10.838], [9.541, 9.507, 8.411], [2.104, 0.915, 11.07], [3.066, 2.214, 6.27], [1.146, 4.724, 10.909], [0.346, 6.641, 6.112], [11.055, 7.448, 19.151], [9.255, 4.817, 20.297], [2.321, 0.889, 18.961], [4.012, 1.2, 22.958], [11.02, 3.714, 20.589], [9.262, 10.291, 22.48], [5.738, 9.998, 20.352], [7.51, 7.886, 24.493], [11.059, 2.244, 19.128], [7.893, 1.574, 17.099], [9.462, 8.907, 18.428], [7.514, 2.155, 19.082], [11.011, 6.447, 22.97], [4.008, 5.073, 24.443], [9.265, 3.783, 24.066], [5.756, 3.42, 18.668], [5.763, 9.034, 24.064], [7.519, 8.935, 20.377], [2.263, 7.563, 22.677], [5.76, 2.318, 22.673], [5.762, 7.566, 22.675], [4.01, 10.324, 24.426], [11.02, 6.237, 20.816], [9.236, 9.999, 20.416], [11.066, 0.949, 20.815], [10.952, 1.54, 17.092], [8.848, 10.216, 15.192], [2.233, 6.22, 18.88], [11.01, 7.886, 24.492], [4.012, 6.446, 22.97], [4.045, 3.676, 20.589], [2.264, 4.795, 20.361], [7.498, 3.671, 20.508], [2.305, 3.446, 18.776], [7.511, 6.45, 22.967], [5.765, 4.806, 20.3], [11.016, 2.633, 24.486], [4.028, 6.202, 20.832], [9.262, 9.037, 24.065], [2.913, 6.026, 15.876], [9.267, 5.042, 22.487], [2.266, 2.317, 22.668], [2.257, 10.289, 22.479], [10.986, 8.874, 20.583], [7.514, 10.329, 24.436], [4.018, 0.892, 20.834], [5.767, 10.29, 22.48], [11.016, 5.075, 24.444], [4.055, 2.162, 19.185], [4.012, 2.63, 24.493], [7.451, 6.158, 20.661], [3.897, 2.044, 17.095], [5.757, 5.039, 22.487], [5.761, 3.782, 24.068], [8.982, 8.356, 13.125], [7.512, 5.076, 24.438], [3.931, 7.476, 19.234], [9.54, 10.607, 17.024], [2.25, 10.025, 20.436], [3.96, 8.868, 20.717], [9.26, 7.566, 22.676], [11.014, 1.198, 22.96], [7.512, 2.636, 24.489], [2.262, 9.033, 24.064], [7.512, 1.2, 22.961], [4.014, 7.883, 24.496], [11.011, 10.327, 24.435], [9.263, 2.317, 22.673], [9.302, 3.396, 18.772], [7.518, 0.928, 20.807], [2.264, 3.782, 24.066], [2.262, 5.038, 22.485], [5.34, 6.009, 18.587], [9.319, 0.894, 19.015], [6.276, 9.955, 12.191], [7.449, 7.435, 18.642], [9.268, 3.502, 16.03], [8.56, 6.448, 12.131], [5.944, 0.866, 15.992], [9.499, 6.175, 18.75], [5.76, 0.899, 18.911], [5.45, 3.473, 14.963], [4.238, 4.325, 16.745], [2.583, 10.487, 16.798], [4.892, 6.71, 14.376], [2.298, 8.742, 18.696], [7.768, 2.596, 13.87], [0.36, 8.768, 14.194], [3.318, 8.694, 15.456], [8.191, 0.294, 13.133]]}, "run_times": ["melt and quench of 2 cells with the learned potential PET-MAD, 64 runs (162 atoms): 4,202 to 8,250 s each on 4 vCPUs (AMD EPYC).", "r²SCAN relaxation, 127 runs (162 atoms): 141 to 1,299 s each on 16 vCPUs (AMD EPYC, Intel Xeon).", "HSE06 single point, 4 runs (162 atoms): 503 to 770 s each on 16 vCPUs (AMD EPYC, Intel Xeon)."]}